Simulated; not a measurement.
{"formula": "BaPtGa2", "space_group": "Cmcm", "property": "Bader charges", "method": {"name": "r²SCAN, with Bader's analysis of the density", "program": "our DFT code", "known_error": "In our tests on over 100 crystals, our DFT code's and VASP's mean charges of an element differed by 0.01 e in the median, and by about 0.3 e at most, in perchlorates, where our DFT code's match a calculation with all the electrons."}, "notes": ["A Bader charge is not an oxidation state: in a salt it's usually smaller, and in an alloy it also counts how the atoms share the space.", "Our own script averages the atoms' charges, and gives any maximum of the density on a bond between two like atoms of a non-metal or metalloid to those atoms.", "Electrons between the atoms, as in an electride, count as an atom's unless the density has a maximum there.", "The values leave out spin–orbit coupling."], "values": {"mean_charges_e": {"Ba": 1.24, "Pt": -1.43, "Ga": 0.09}, "mean_basin_volumes_Å3": {"Ba": 27.8, "Pt": 26.0, "Ga": 20.6}}, "structure": {"cell": {"a": 4.223, "b": 12.153, "c": 7.405}, "sites": [["Ba", "4c", 0, 0.0469, 0.25], ["Pt", "4c", 0, 0.7768, 0.25], ["Ga", "8f", 0, 0.3212, 0.0595]], "relaxed_in": "r²SCAN", "starting_structure": "a calculated one from the Alexandria database"}, "ground_state": {"method": "r²SCAN", "program": "our DFT code", "energy_above_hull_meV_per_atom": 1, "magnetic_order": "none"}, "run_times": {"this_property": ["Our DFT code, r²SCAN single point with Bader charges (8 atoms, 480 k-points): 34 s on 4 vCPUs (AMD EPYC)."]}}